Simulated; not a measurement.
{"defect": "interstitial C", "place": "6.5 Å into the amorphous InGaZnO₄ from interface 2, amorphous InGaZnO₄ over amorphous Al₂O₃", "stack": "amorphous Al₂O₃ on amorphous InGaZnO₄", "series": ["interstitial C in a stack of amorphous Al₂O₃ on amorphous InGaZnO₄, by its depth at interface 2, amorphous InGaZnO₄ over amorphous Al₂O₃"], "model": "The clean cell has 270 atoms and is 11.0 × 11.0 Å in the plane. It repeats 14 Å of amorphous InGaZnO₄ and 11 Å of amorphous Al₂O₃, with no vacuum. The periodic stack has 14 Å of amorphous InGaZnO₄ and 11 Å of amorphous Al₂O₃, with two abrupt interfaces and no hydrogen. Both glasses were melted and quenched together, with walls to keep their cations from mixing, on the learned potential NEP89, and then annealed on the learned potential PET-MAD, while a restraint kept the layers from polarising along the normal. This one was chosen from 8 that r²SCAN relaxed, by their energies, gaps, built-in fields and odd coordinations. r²SCAN aged it by keeping whichever of 630 local disturbances lowered it, and relaxed its atoms and its period at a fixed area. The disorder of so small a cell leaves a built-in field of about 0.4 V/nm in the amorphous InGaZnO₄, in r²SCAN. It is one model of many possible local structures.", "method": "Plane-wave PAW DFT in our DFT code, with waves that fade out about a cutoff of 510 eV and end at 561, the one k-point (¼, ¼, ¼) and 0.01 eV of Gaussian smearing. The meta-GGA r²SCAN and the screened hybrid HSE06 each relaxed all the atoms, at a fixed lattice. The learned potential PET-MAD, which knows no charge, relaxed 78 starts near this site and proposed 32 forms. Rough neutral single points, and then the relaxed states' orbitals, suggested which charges could be stable with the Fermi level between about -0.2 and 2.9 eV on HSE06's scale below. No charge past ±4 was tried, nor past ±2 in a cell that differs from the clean one only by an O atom or an added H. r²SCAN relaxed the likeliest forms, and some that were built by rule, with the charge +4, +3, +2 or 0. In each charge that it held, it also relaxed any new form among the lowest two that another learned potential found from those forms and 32 or more distortions. That search had two rounds, whose starts and forms are counted together, repeats included. The second had more and other distortions, and handed up to twice as many forms to r²SCAN. In the end, in the model of the images, one Gaussian and its dipole were replaced, unless that gave a lower energy, by three Gaussian charges of either sign, at the defect's centre and 4 Å above and below it, which add up to its own and are fitted to the far atoms' potential. The forms were then ranked again. HSE06 relaxed the lowest of them and further starts, with the charge +4. Each charge's lowest state was then solved again, in every functional, with a free spin and a search for lower electronic states. A charge counts only if it stays at the defect. Its periodic images are removed by this study's own solution of Komsa and Pasquarello's model, with a Gaussian charge and a fitted dipole between layers of calculated permittivity, lined up at the far atoms. As a check, HSE06 relaxed each state again in a cell of twice the area, without that search. A layer's band edges are calculated apart, in the same functional on a k-mesh, and lined up by the potential at its inner atoms. They are the bulk material's, and lack a thin layer's confinement, though a monolayer's are those of the lone sheet. A crystal's have r²SCAN's shift from spin–orbit coupling, which nothing else has, and a glass's lie in the tails of its bands. No energy has vibrations or temperature.", "known_errors": "Against 10 measured levels of dangling bonds at Si and SiC under SiO₂, HSE06 was 0.58 eV off on average (28% of the gap). That failed our check, as it did no better between like cases than predicting no change. On Si its +1/0 levels were on average 0.31 eV too low (28%), and its 0/−1 levels 0.13 eV too high (12%). On SiC those of a C adatom over a second-layer C, which may not be the measured centre, were 2.01 eV too high (62%). Against 46 measured levels of main-group defects in bulk crystals, placed in the middle of such stacks' channels, HSE06 gave a value for 43, and was 0.13 eV off on average (7% of the gap). That missed our marks, but beat predicting no change between like cases. Against 24 measured levels of transition metals placed likewise, HSE06 was 0.18 eV off on average (13% of the gap). That passed our check. Against 9 measured levels in insulators, which are less surely assigned, HSE06 gave a value for 7, and was 0.54 eV off on average (8% of the insulator's calculated gap), mostly too low. That missed our marks, but beat predicting no change between like cases. Against 36 measured valence offsets at insulators, HSE06 was 0.73 eV off on average (36% of their size), mostly too low. That missed our marks, but beat predicting no change between like cases. HSE06's isotropic hyperfine couplings were a median of 22% from 9 measured ones. That missed our marks, but beat predicting no change between like cases. This stack's HSE06 barrier for holes from amorphous InGaZnO₄ into amorphous Al₂O₃, as a mean over its interfaces, is 1.21 eV (127%) under one laboratory's measurement, and has the opposite sign, so which side's band edge is the higher is probably wrong here. A 4×4 k-mesh moved r²SCAN's formation energies of seven defects by up to 0.03 eV (about 1%) in a stack on Si that is 12 Å wide, and a Si vacancy's by 0.18 eV (about 5%) in one of 11 Å. The search for forms had one round unless the method says two, and it can miss a lower one, above all in a glass. After one round, a harder search put some charge over 0.1 eV lower in r²SCAN in 18 of 70 random defects, by 0.55 eV on average (19% of those formation energies) and up to 1.3. After two, a third round did so in 8 of 50 others, by 0.47 eV on average (23% of those formation energies) and up to 1.0. A state with fewer than two unpaired electrons had our DFT code's light search for lower electronic states, and its standard one lowered none of 180 such states. In 139 defects, VASP's r²SCAN levels on the same structures differed by 0.02 eV on average (0.8% of the first layer's HSE06 gap).", "notes": ["In HSE06 these atoms have left their sites in the clean stack, by up to 2.6 Å: in charge +4, O224 and O258. The energies and levels of such a charge include that rearrangement.", "In HSE06's charge +4 the stack has rebonded well beyond the defect, and an atom over 5 Å away has moved by over 1 Å. Its energy and levels include that rearrangement.", "In HSE06's charge +4 the added atom has pushed one of the stack's own over 2 Å away. The place given is the added atom's, and the trap may lie several Å from it.", "In HSE06's charge +4 the atoms that have moved or rebonded reach nearly or right across the cell, so that form may need its own periodic images. A cell of twice the area gave no check of it.", "In HSE06 the far atoms' potential fits the model of charge +4 poorly, so its correction is less sure.", "Other charges were tried only in r²SCAN, which gave none that HSE06 took up. This cell can't show a shallow level.", "In HSE06 the valence band of amorphous Al₂O₃ reaches into the gap of amorphous InGaZnO₄, to 0.07 eV, so a level or a Fermi level under that lies in that band."], "conventions": "Edges, levels and orbitals count from each functional's own valence edge of amorphous InGaZnO₄, where that layer comes nearest to the defect. A formation energy has the Fermi level there, and exchanges atoms with graphite. A solid element has its r²SCAN structure, a dense k-mesh, and no spin unless it's Cr, Mn, Fe, Co or Ni. Atoms keep their numbers in the clean stack. The near atoms' places count from the defect's centre, with z across the layers. Each is at its periodic image nearest that, so a bond may cross the cell's edge. An IAO charge is an atom's charge in our DFT code's intrinsic atomic orbitals.", "band_edges_eV": {"HSE06": {"amorphous InGaZnO₄": {"valence": 0.0, "conduction": 2.62}, "amorphous Al₂O₃": {"valence": 0.07, "conduction": 5.5}}, "HISS": {"amorphous InGaZnO₄": {"valence": 0.0, "conduction": 3.55}, "amorphous Al₂O₃": {"valence": -0.01, "conduction": 6.5}}, "TASK": {"amorphous InGaZnO₄": {"valence": 0.0, "conduction": 2.47}, "amorphous Al₂O₃": {"valence": -0.05, "conduction": 6.07}}, "r²SCAN": {"amorphous InGaZnO₄": {"valence": 0.0, "conduction": 1.51}, "amorphous Al₂O₃": {"valence": 0.03, "conduction": 4.41}}}, "lowest held charges as the Fermi level rises through the gap of amorphous InGaZnO₄": {"HSE06": ["+4"], "HISS": ["+4"], "TASK": ["+4"], "r²SCAN": ["+4"]}, "charge_states": [{"charge": "+4", "formation_energy_eV": {"HSE06": -9.75, "HISS": -12.18, "r²SCAN": -5.95}, "in_HSE06": {"net_spin_moment_mu_B": 0, "atoms": [{"atom": "C271", "bonds_angstrom": {"O95": 1.249, "O263": 1.271, "O64": 1.299}, "bond_angles_degrees": [114.9, 120.7, 124.4], "iao_charge": 0.73}, {"atom": "Ga10", "bonds_angstrom": {"O132": 1.85, "O104": 1.964, "O129": 1.967, "O74": 2.025, "O81": 2.086}, "iao_charge": 0.98, "iao_charge_in_the_clean_stack": 0.95}, {"atom": "O263", "bonds_angstrom": {"C271": 1.271, "In29": 2.214}, "bond_angles_degrees": [98.3], "iao_charge": -0.52, "iao_charge_in_the_clean_stack": -0.92}, {"atom": "Ga13", "bonds_angstrom": {"O245": 1.84, "O85": 1.859, "O258": 1.86, "O129": 1.913}, "bond_angles_degrees": [98.3, 99.7, 105.3, 108.7, 115.5, 126.6], "iao_charge": 1.05, "iao_charge_in_the_clean_stack": 1.02}, {"atom": "O95", "bonds_angstrom": {"C271": 1.249, "Zn60": 1.996, "Zn52": 2.29}, "bond_angles_degrees": [88.9, 119.1, 122.4], "iao_charge": -0.67, "iao_charge_in_the_clean_stack": -0.9}, {"atom": "Ga16", "bonds_angstrom": {"O232": 1.827, "O126": 1.836, "O88": 1.899, "O116": 1.901}, "bond_angles_degrees": [95.6, 98.4, 102.9, 103.5, 121.7, 127.2], "iao_charge": 1.06, "iao_charge_in_the_clean_stack": 1.06}, {"atom": "O238", "bonds_angstrom": {"Ga19": 1.811, "Ga17": 1.865, "Zn58": 2.007}, "bond_angles_degrees": [92.9, 103.9, 120.3], "iao_charge": -0.89, "iao_charge_in_the_clean_stack": -0.86}, {"atom": "Ga17", "bonds_angstrom": {"O238": 1.865, "O131": 1.883, "O243": 1.895, "O64": 1.968, "O258": 1.974}, "iao_charge": 1.07, "iao_charge_in_the_clean_stack": 1.06}], "new_bonds_angstrom": {"Ga10–O74": 2.03, "Ga16–O88": 1.9, "Ga17–O258": 1.97, "Ga19–O116": 1.93, "In23–O224": 2.34, "In24–O224": 2.27, "In25–O204": 2.46, "In29–O203": 2.36, "In38–O266": 2.14, "In39–O117": 2.16, "Zn47–O240": 2.15, "Zn52–O95": 2.29, "Zn57–O247": 2.12, "O64–C271": 1.3, "O95–C271": 1.25, "Al146–O213": 2.12, "Al187–O249": 1.95, "O263–C271": 1.27}, "broken_bonds_angstrom": {"Ga10–O263": 2.61, "Ga13–O95": 3.16, "Ga16–O238": 2.63, "Ga17–O95": 3.13, "Ga19–O131": 3.23, "In22–O64": 2.77, "In23–O95": 3.65, "In24–O263": 2.58, "In25–O117": 2.68, "In35–O91": 3.39, "In38–O224": 4.08, "In39–O72": 3.11, "Zn41–O132": 2.6, "Zn45–O100": 2.73, "Zn47–O266": 3.94, "Zn57–O140": 3.07, "Zn59–O266": 3.25, "Zn60–O263": 3.3, "O82–Al171": 2.43, "O88–Al155": 2.94, "O97–Al187": 2.47}, "largest_move_of_a_host_atom_angstrom": {"within 5 Å": 2.11, "beyond": 2.66}, "included_correction_for_periodic_images_eV": 1.16, "near_atoms_angstrom": {"C271": [0.0, 0.0, 0.0], "O95": [-1.12, 0.46, -0.3], "O263": [0.19, -1.01, 0.75], "O64": [1.08, 0.59, -0.41], "In29": [2.25, -0.53, 1.41], "Zn60": [-2.52, 0.84, 1.08], "Ga17": [1.17, 2.45, -1.06], "O129": [-1.13, 0.7, 2.6], "O258": [-0.02, 3.01, 0.42], "Ga13": [-0.13, 2.26, 2.11], "Zn52": [-2.63, -0.89, -1.37], "O245": [1.57, 1.58, 2.22], "O91": [-1.75, -2.48, -0.88], "O126": [-1.67, 0.07, -2.79], "O231": [1.61, -1.63, -2.35], "Ga10": [-0.67, -1.11, 3.21], "In24": [-0.81, -3.38, 0.7], "O238": [0.03, 2.73, -2.51], "O131": [2.75, 1.82, -1.87], "O104": [1.26, -0.87, 3.49], "O132": [-0.31, -2.84, 2.64], "O81": [-2.71, -1.42, 2.88], "Ga16": [-2.29, 1.74, -3.23], "O232": [-2.89, 2.91, -1.96], "Ga19": [0.49, 2.15, -4.16], "O243": [1.78, 4.24, -1.09], "O85": [-0.39, 3.46, 3.51], "Zn58": [0.42, 4.7, -2.56], "O116": [-1.32, 2.15, -4.81], "O74": [-1.06, -1.57, 5.14], "O88": [-3.89, 1.22, -4.12]}}, "higher_forms_without_the_electronic_search": {"r²SCAN": [{"eV_higher": 0.79, "net_spin_moment_mu_B": 0, "new_bonds_angstrom": {"Ga10–O74": 1.97, "Ga16–O88": 1.94, "Ga17–O258": 2.02, "Ga19–O116": 2.2, "In23–O224": 2.27, "In24–O224": 2.19, "In35–O263": 2.17, "In36–O64": 2.38, "In38–O266": 2.13, "In39–O117": 2.26, "Zn47–O240": 2.18, "Zn52–O265": 2.17, "Zn57–O247": 2.09, "Zn59–O138": 2.04, "O95–C271": 1.27, "O126–C271": 1.31, "Al146–O213": 2.09, "Al187–O249": 2.14, "O263–C271": 1.27}, "broken_bonds_angstrom": {"Ga10–O263": 5.28, "Ga13–O95": 2.97, "Ga17–O95": 3.29, "In22–O64": 3.16, "In23–O95": 4.02, "In24–O263": 4.19, "In29–O263": 3.58, "In35–O91": 3.5, "In35–O126": 3.16, "In38–O138": 2.85, "In38–O224": 3.97, "In39–O72": 3.19, "Zn41–O132": 2.76, "Zn44–O138": 2.78, "Zn47–O266": 4.18, "Zn52–O126": 2.44, "Zn57–O140": 3.33, "Zn59–O266": 2.84, "Zn60–O263": 4.0, "O88–Al155": 3.18}}, {"eV_higher": 1.16, "net_spin_moment_mu_B": 0, "new_bonds_angstrom": {"Ga10–O74": 1.96, "Ga17–O258": 1.99, "In23–O232": 2.16, "In25–O204": 2.44, "In29–O203": 2.4, "In38–O266": 2.27, "In39–O117": 2.15, "Zn47–O240": 2.1, "Zn53–Zn60": 2.62, "Zn53–O74": 2.25, "Zn57–O247": 2.08, "Zn58–O257": 2.04, "Zn60–O218": 2.21, "O64–C271": 1.31, "O95–C271": 1.25, "O263–C271": 1.29}, "broken_bonds_angstrom": {"Ga3–O74": 2.77, "Ga10–O81": 2.64, "Ga10–O263": 2.83, "Ga13–O95": 2.88, "Ga17–O95": 3.14, "In22–O64": 2.78, "In23–O95": 2.98, "In25–O117": 2.74, "In29–O64": 2.67, "In38–O138": 3.07, "In39–O72": 3.14, "Zn47–O266": 3.67, "Zn57–O140": 3.51, "Zn58–O243": 2.86, "Zn60–O263": 3.33, "O82–Al171": 2.42}}, {"eV_higher": 1.25, "net_spin_moment_mu_B": 0, "new_bonds_angstrom": {"Ga10–O74": 1.96, "Ga16–O88": 1.88, "Ga19–O116": 1.93, "In23–O232": 2.18, "In25–O204": 2.47, "In29–O203": 2.38, "In39–O117": 2.15, "Zn58–O257": 2.12, "O64–C271": 1.31, "O95–C271": 1.25, "Al146–O213": 2.18, "Al187–O249": 1.94, "O263–C271": 1.29}, "broken_bonds_angstrom": {"Ga3–O74": 2.45, "Ga10–O263": 2.89, "Ga13–O95": 2.95, "Ga16–O238": 2.83, "Ga17–O95": 3.23, "Ga19–O131": 3.15, "In22–O64": 2.82, "In23–O95": 2.75, "In25–O117": 2.78, "In29–O64": 2.54, "In39–O72": 3.05, "Zn45–O100": 2.66, "Zn58–O243": 2.81, "Zn60–O263": 3.16, "O88–Al155": 2.78, "O97–Al187": 2.44}}, {"eV_higher": 1.7, "net_spin_moment_mu_B": 0, "new_bonds_angstrom": {"In23–O232": 2.2, "In29–O203": 2.25, "In33–O242": 2.4, "In39–O117": 2.2, "Zn53–O74": 2.06, "Zn58–O257": 2.02, "Zn60–O81": 2.3, "Zn60–O218": 2.12, "O64–C271": 1.3, "O95–C271": 1.24, "O263–C271": 1.31}, "broken_bonds_angstrom": {"Ga3–O74": 2.61, "Ga13–O95": 3.03, "Ga17–O95": 3.19, "In22–O64": 2.97, "In23–O95": 2.86, "In25–O117": 2.7, "In29–O64": 2.6, "In30–O242": 3.2, "In39–O72": 3.11, "Zn58–O243": 3.0, "Zn60–O263": 3.33}}, {"eV_higher": 2.49, "net_spin_moment_mu_B": 0, "new_bonds_angstrom": {"Ga10–O74": 1.95, "In25–O204": 2.4, "In39–O117": 2.21, "Zn52–O265": 2.1, "Zn53–O117": 2.13, "Zn60–O218": 2.1, "O95–C271": 1.27, "O126–C271": 1.34, "O263–C271": 1.27}, "broken_bonds_angstrom": {"Ga3–O74": 2.41, "Ga10–O263": 3.32, "Ga13–O95": 2.44, "Ga17–O95": 2.64, "In25–O117": 3.38, "Zn52–O126": 3.0, "Zn53–O129": 2.66, "Zn60–O95": 2.79, "Zn60–O263": 3.15, "O82–Al171": 2.37}}]}}], "charges_tried_and_not_held": {"r²SCAN": {"0": "an electron lay in the stack's own empty states, wholly or in part"}}, "agreement_of_the_functionals": {"formation_energies_of_one_sign": "1 of 1"}, "run_times": ["r²SCAN relaxation in our DFT code (270 atoms): 71 s on 16 vCPUs (AMD EPYC).", "search of the defect's forms with the learned potential PET-MAD, 2 runs (271 atoms): 342 to 431 s each on 16 vCPUs (Intel Xeon).", "r²SCAN single point with a search for lower states in our DFT code (270 atoms): 135 s on 16 vCPUs (AMD EPYC).", "r²SCAN rough single points on the proposed forms in our DFT code, 4 runs (271 atoms): 149 to 161 s each on 16 vCPUs (AMD EPYC 9755).", "r²SCAN relaxation in our DFT code, 27 runs (270 to 271 atoms): 14 to 56 s each on one H100.", "relaxations with a learned potential, and not DFT, 2 runs (271 atoms): 13 to 22 s each on one shared H100.", "r²SCAN single point with a search for lower states in our DFT code (271 atoms): 27 s on one H100.", "HSE06 relaxation in our DFT code (270 atoms): 19 s on one H200.", "HSE06 single point with a search for lower states in our DFT code (270 atoms): 35 s on one H200.", "HSE06 relaxation in our DFT code, 2 runs (271 to 541 atoms): 26 to 70 s each on one H100.", "HSE06 single point with a search for lower states in our DFT code (271 atoms): 44 s on one H100.", "HISS single point with a search for lower states in our DFT code, 2 runs (270 to 271 atoms): 63 to 71 s each on one H100.", "TASK single point with a search for lower states in our DFT code (271 atoms): 13 s on one H100.", "TASK single point with a search for lower states in our DFT code (270 atoms): 129 s on 16 vCPUs (AMD EPYC).", "HSE06 relaxation in our DFT code (540 atoms): 555 s on 60 vCPUs (Intel Xeon)."]}